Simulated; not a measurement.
{"formula": "Zr3C", "space_group": "Immm", "property": "Bader charges", "method": {"name": "r²SCAN, with Bader's analysis of the density", "program": "our DFT code", "known_error": "In our tests on over 100 crystals, our DFT code's and VASP's mean charges of an element differed by 0.01 e in the median, and by about 0.3 e at most, in perchlorates, where our DFT code's match a calculation with all the electrons."}, "notes": ["Sites are numbered by element in the order of the structure's list, and are given only where an element's atoms differ by 0.05 e or more.", "A Bader charge is not an oxidation state: in a salt it's usually smaller, and in an alloy it also counts how the atoms share the space.", "Our own script averages the atoms' charges, and gives any maximum of the density on a bond between two like atoms of a non-metal or metalloid to those atoms.", "Electrons between the atoms, as in an electride, count as an atom's unless the density has a maximum there."], "values": {"mean_charges_e": {"Zr": 0.83, "C": -2.49}, "charges_of_unlike_sites_e": {"Zr1": 0.62, "Zr2": 0.94}, "mean_basin_volumes_Å3": {"Zr": 20.4, "C": 16.0}}, "structure": {"cell": {"a": 3.351, "b": 4.57, "c": 10.095}, "sites": [["Zr", "2a", 0, 0, 0], ["Zr", "4i", 0, 0, 0.3455], ["C", "2d", 0.5, 0, 0.5]], "relaxed_in": "r²SCAN", "starting_structure": "a calculated one from the Open Quantum Materials Database"}, "ground_state": {"method": "r²SCAN", "program": "our DFT code", "energy_above_hull_meV_per_atom": 95, "magnetic_order": "none"}, "run_times": {"this_property": ["Our DFT code, r²SCAN single point with Bader charges (4 atoms, 3,000 k-points): 37 s on 4 vCPUs (AMD EPYC)."]}}